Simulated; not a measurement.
{"material": "amorphous Tm₀.₈Al₀.₂O₁.₀₉N₀.₂₇ on GaN", "family": "amorphous insulators on GaN and silicon carbide", "design": {"channel": "GaN", "host": "Tm", "guest": "Al", "share": 0.2, "nitrogen": 0.2}, "what": "one periodic stack of amorphous Tm₀.₈Al₀.₂O₁.₀₉N₀.₂₇ and GaN(0001), with two interfaces", "formula": "Al9Ga120Tm37H18N134O57", "method": "Quenched from the melt with the learned potential PET-MAD, and partly relaxed in r²SCAN (our DFT code) with the channel's inner planes held. The barriers use this stack's line-up, HSE06 edges for the channel, and dielectric-dependent PBE0 edges for the vibrating glass. The channel is two mirrored halves, whose backs are capped with hydrogen and face each other across a gap.", "check_against_measurements": {"summary": "Barriers for holes were compared with 18 photoemission values from three groups, mostly of simple oxides on GaN. A change of insulator within one group's values was 0.63 eV off, against 1.03 eV for predicting no change, but among the metal oxides alone it was hardly better than predicting no change. Barriers for electrons failed the same check (1.6 eV off, no better than no change), and oxynitrides, the interface's own dipole and the other properties are unchecked.", "properties": {"barrier for holes": {"bar": "missed, with an error in a change of 0.63 eV, where 0.5 was allowed and predicting no change gives 1.03", "least_change_taken_as_resolved": "0.65 eV"}}, "failed": {"barrier for electrons": "an error in a change of 1.63 eV, against a bar of 0.50 and 1.60 for predicting no change"}}, "known_limit": "Against 12 measured cases on GaN and SiC, ten of this method's conduction edges were within about 0.8 eV, as often high as low. MgO's was about 3 eV too low, and that of an oxide of Al and Ti 1.5 eV too high. So a change in the barrier for electrons between insulators was no better than predicting none. Where our DFT code holds a lanthanide's 4f shell in the core, it uses pslibrary's PAW files with an added f projector. That projector was set by agreement with VASP, so a repeat in VASP isn't wholly independent.", "caveats": ["The learned potential treated Tm as Lu. DFT has Tm with its 4f shell in the core, so the edges leave out any 4f levels.", "By our own rule, a cell is partly crystallised if its cations' strongest Bragg peak is over half a perfect crystal's. Glassy ones have 0.15 to 0.4 of it, and some lie between.", "The hybrid's gaps of these glasses can miss those of real films by about 2 eV either way. Silica's is 9.9 eV against a measured 8.9 (Afanas'ev and Stesmans, 2000), and MgO's barriers on GaN are 2.3 eV for holes and 0.1 for electrons, against a measured 1.2 and 2.8 (Supardan and colleagues, 2019)."], "quench_ps": 13.8, "partly_crystallised": false, "strongest_bragg_peak_of_the_cations": 0.41, "barriers_ev": {"electrons": 0.936, "holes": 0.194}, "r2scan_gap_at_one_k_point_ev": 1.673, "largest_force_left_ev_angstrom": 0.235, "structure_from_learned_potential": {"lattice_angstrom": [[9.567, 5.524, 0.0], [-9.567, 5.524, 0.0], [0.0, 0.0, 45.53]], "sites_fractional": [["Ga", 0.9981, 0.5049, 0.6198], ["Ga", 0.1683, 0.8359, 0.6148], ["Ga", 0.0009, 0.0024, 0.6187], ["Ga", 0.1799, 0.3459, 0.6196], ["Ga", 0.3386, 0.6747, 0.616], ["Ga", 0.3296, 0.1681, 0.6163], ["Ga", 0.5158, 0.4967, 0.6202], ["Ga", 0.6649, 0.8403, 0.6162], ["Ga", 0.5084, 0.024, 0.6156], ["Ga", 0.6583, 0.3155, 0.6167], ["Ga", 0.8354, 0.6775, 0.6142], ["Ga", 0.8426, 0.1729, 0.6061], ["N", 0.1661, 0.6662, 0.6024], ["N", 0.3346, 0.0046, 0.6017], ["N", 0.1641, 0.1726, 0.6036], ["N", 0.3471, 0.5076, 0.6041], ["N", 0.502, 0.8476, 0.6029], ["N", 0.4997, 0.3291, 0.6018], ["N", 0.6651, 0.6727, 0.6024], ["N", 0.8372, 0.0017, 0.6019], ["N", 0.6776, 0.1707, 0.5972], ["N", 0.8256, 0.4975, 0.6046], ["N", 0.0041, 0.8404, 0.6012], ["N", 0.0099, 0.3431, 0.6035], ["Ga", 0.1667, 0.6665, 0.5595], ["Ga", 0.3334, 0.0008, 0.559], ["Ga", 0.166, 0.1676, 0.5602], ["Ga", 0.3363, 0.501, 0.5606], ["Ga", 0.5002, 0.8354, 0.5595], ["Ga", 0.4998, 0.3333, 0.5594], ["Ga", 0.6649, 0.6662, 0.5595], ["Ga", 0.8339, 0.9975, 0.5583], ["Ga", 0.6659, 0.167, 0.556], ["Ga", 0.832, 0.4988, 0.5603], ["Ga", 0.0008, 0.8346, 0.5588], ["Ga", 0.005, 0.3382, 0.5589], ["N", 0.0, 0.5, 0.5451], ["N", 0.1667, 0.8333, 0.5451], ["N", 0.0, 0.0, 0.5451], ["N", 0.1667, 0.3333, 0.5451], ["N", 0.3333, 0.6667, 0.5451], ["N", 0.3333, 0.1667, 0.5451], ["N", 0.5, 0.5, 0.5451], ["N", 0.6667, 0.8333, 0.5451], ["N", 0.5, 0.0, 0.5451], ["N", 0.6667, 0.3333, 0.5451], ["N", 0.8333, 0.6667, 0.5451], ["N", 0.8333, 0.1667, 0.5451], ["Ga", 0.0, 0.5, 0.5022], ["Ga", 0.1667, 0.8333, 0.5022], ["Ga", 0.0, 0.0, 0.5022], ["Ga", 0.1667, 0.3333, 0.5022], ["Ga", 0.3333, 0.6667, 0.5022], ["Ga", 0.3333, 0.1667, 0.5022], ["Ga", 0.5, 0.5, 0.5022], ["Ga", 0.6667, 0.8333, 0.5022], ["Ga", 0.5, 0.0, 0.5022], ["Ga", 0.6667, 0.3333, 0.5022], ["Ga", 0.8333, 0.6667, 0.5022], ["Ga", 0.8333, 0.1667, 0.5022], ["N", 0.1667, 0.6667, 0.4881], ["N", 0.3333, 1.0, 0.4881], ["N", 0.1667, 0.1667, 0.4881], ["N", 0.3333, 0.5, 0.4881], ["N", 0.5, 0.8333, 0.4881], ["N", 0.5, 0.3333, 0.4881], ["N", 0.6667, 0.6667, 0.4881], ["N", 0.8333, 1.0, 0.4881], ["N", 0.6667, 0.1667, 0.4881], ["N", 0.8333, 0.5, 0.4881], ["N", 0.0, 0.8333, 0.4881], ["N", 1.0, 0.3333, 0.4881], ["Ga", 0.1667, 0.6667, 0.4451], ["Ga", 0.3333, 1.0, 0.4451], ["Ga", 0.1667, 0.1667, 0.4451], ["Ga", 0.3333, 0.5, 0.4451], ["Ga", 0.5, 0.8333, 0.4451], ["Ga", 0.5, 0.3333, 0.4451], ["Ga", 0.6667, 0.6667, 0.4451], ["Ga", 0.8333, 1.0, 0.4451], ["Ga", 0.6667, 0.1667, 0.4451], ["Ga", 0.8333, 0.5, 0.4451], ["Ga", 0.0, 0.8333, 0.4451], ["Ga", 1.0, 0.3333, 0.4451], ["N", 0.0, 0.5, 0.4311], ["N", 0.1667, 0.8333, 0.4311], ["N", 0.0, 0.0, 0.4311], ["N", 0.1667, 0.3333, 0.4311], ["N", 0.3333, 0.6667, 0.4311], ["N", 0.3333, 0.1667, 0.4311], ["N", 0.5, 0.5, 0.4311], ["N", 0.6667, 0.8333, 0.4311], ["N", 0.5, 0.0, 0.4311], ["N", 0.6667, 0.3333, 0.4311], ["N", 0.8333, 0.6667, 0.4311], ["N", 0.8333, 0.1667, 0.4311], ["Ga", 0.0, 0.5, 0.3881], ["Ga", 0.1667, 0.8333, 0.3881], ["Ga", 0.0, 0.0, 0.3881], ["Ga", 0.1667, 0.3333, 0.3881], ["Ga", 0.3333, 0.6667, 0.3881], ["Ga", 0.3333, 0.1667, 0.3881], ["Ga", 0.5, 0.5, 0.3881], ["Ga", 0.6667, 0.8333, 0.3881], ["Ga", 0.5, 0.0, 0.3881], ["Ga", 0.6667, 0.3333, 0.3881], ["Ga", 0.8333, 0.6667, 0.3881], ["Ga", 0.8333, 0.1667, 0.3881], ["N", 0.1667, 0.6667, 0.374], ["N", 0.3333, 1.0, 0.374], ["N", 0.1667, 0.1667, 0.374], ["N", 0.3333, 0.5, 0.374], ["N", 0.5, 0.8333, 0.374], ["N", 0.5, 0.3333, 0.374], ["N", 0.6667, 0.6667, 0.374], ["N", 0.8333, 1.0, 0.374], ["N", 0.6667, 0.1667, 0.374], ["N", 0.8333, 0.5, 0.374], ["N", 0.0, 0.8333, 0.374], ["N", 1.0, 0.3333, 0.374], ["H", 0.3333, 1.0, 0.3516], ["H", 0.1667, 0.1667, 0.3516], ["H", 0.3333, 0.5, 0.3516], ["H", 0.5, 0.8333, 0.3516], ["H", 0.6667, 0.6667, 0.3516], ["H", 0.6667, 0.1667, 0.3516], ["H", 0.8333, 0.5, 0.3516], ["H", 0.0, 0.8333, 0.3516], ["H", 1.0, 0.3333, 0.3516], ["Ga", 0.0052, 0.5001, 0.002], ["Ga", 0.1642, 0.8295, 0.9964], ["Ga", 0.0019, 0.9986, 0.0081], ["Ga", 0.1674, 0.3333, 0.9979], ["Ga", 0.3349, 0.6673, 0.0017], ["Ga", 0.3339, 0.1621, 0.9996], ["Ga", 0.4979, 0.4999, 0.0031], ["Ga", 0.6674, 0.8306, 0.9999], ["Ga", 0.5021, 0.0017, 0.0003], ["Ga", 0.6646, 0.3269, 0.0003], ["Ga", 0.8315, 0.6651, 0.0], ["Ga", 0.8364, 0.1695, 0.9985], ["N", 0.1681, 0.6696, 0.0147], ["N", 0.3322, 0.9959, 0.0135], ["N", 0.169, 0.1673, 0.0139], ["N", 0.3297, 0.498, 0.0154], ["N", 0.503, 0.8351, 0.014], ["N", 0.4995, 0.3302, 0.0141], ["N", 0.6684, 0.6664, 0.015], ["N", 0.8342, 0.0008, 0.0134], ["N", 0.6694, 0.1639, 0.0146], ["N", 0.8335, 0.4986, 0.0131], ["N", 0.9981, 0.8295, 0.0144], ["N", 0.001, 0.3306, 0.0144], ["Ga", 0.1672, 0.6678, 0.0571], ["Ga", 0.3329, 0.9988, 0.0564], ["Ga", 0.1694, 0.1694, 0.0576], ["Ga", 0.3322, 0.4997, 0.0576], ["Ga", 0.5002, 0.8337, 0.057], ["Ga", 0.5002, 0.3326, 0.0571], ["Ga", 0.6673, 0.667, 0.0575], ["Ga", 0.8315, 0.0004, 0.0575], ["Ga", 0.667, 0.1662, 0.0571], ["Ga", 0.8332, 0.4996, 0.0567], ["Ga", 0.0003, 0.8307, 0.0577], ["Ga", 0.0003, 0.3326, 0.057], ["N", 0.0, 0.5, 0.0711], ["N", 0.1667, 0.8333, 0.0711], ["N", 0.0, 0.0, 0.0711], ["N", 0.1667, 0.3333, 0.0711], ["N", 0.3333, 0.6667, 0.0711], ["N", 0.3333, 0.1667, 0.0711], ["N", 0.5, 0.5, 0.0711], ["N", 0.6667, 0.8333, 0.0711], ["N", 0.5, 0.0, 0.0711], ["N", 0.6667, 0.3333, 0.0711], ["N", 0.8333, 0.6667, 0.0711], ["N", 0.8333, 0.1667, 0.0711], ["Ga", 0.0, 0.5, 0.1141], ["Ga", 0.1667, 0.8333, 0.1141], ["Ga", 0.0, 0.0, 0.1141], ["Ga", 0.1667, 0.3333, 0.1141], ["Ga", 0.3333, 0.6667, 0.1141], ["Ga", 0.3333, 0.1667, 0.1141], ["Ga", 0.5, 0.5, 0.1141], ["Ga", 0.6667, 0.8333, 0.1141], ["Ga", 0.5, 0.0, 0.1141], ["Ga", 0.6667, 0.3333, 0.1141], ["Ga", 0.8333, 0.6667, 0.1141], ["Ga", 0.8333, 0.1667, 0.1141], ["N", 0.1667, 0.6667, 0.1281], ["N", 0.3333, 1.0, 0.1281], ["N", 0.1667, 0.1667, 0.1281], ["N", 0.3333, 0.5, 0.1281], ["N", 0.5, 0.8333, 0.1281], ["N", 0.5, 0.3333, 0.1281], ["N", 0.6667, 0.6667, 0.1281], ["N", 0.8333, 1.0, 0.1281], ["N", 0.6667, 0.1667, 0.1281], ["N", 0.8333, 0.5, 0.1281], ["N", 0.0, 0.8333, 0.1281], ["N", 1.0, 0.3333, 0.1281], ["Ga", 0.1667, 0.6667, 0.1711], ["Ga", 0.3333, 1.0, 0.1711], ["Ga", 0.1667, 0.1667, 0.1711], ["Ga", 0.3333, 0.5, 0.1711], ["Ga", 0.5, 0.8333, 0.1711], ["Ga", 0.5, 0.3333, 0.1711], ["Ga", 0.6667, 0.6667, 0.1711], ["Ga", 0.8333, 1.0, 0.1711], ["Ga", 0.6667, 0.1667, 0.1711], ["Ga", 0.8333, 0.5, 0.1711], ["Ga", 0.0, 0.8333, 0.1711], ["Ga", 1.0, 0.3333, 0.1711], ["N", 0.0, 0.5, 0.1852], ["N", 0.1667, 0.8333, 0.1852], ["N", 0.0, 0.0, 0.1852], ["N", 0.1667, 0.3333, 0.1852], ["N", 0.3333, 0.6667, 0.1852], ["N", 0.3333, 0.1667, 0.1852], ["N", 0.5, 0.5, 0.1852], ["N", 0.6667, 0.8333, 0.1852], ["N", 0.5, 0.0, 0.1852], ["N", 0.6667, 0.3333, 0.1852], ["N", 0.8333, 0.6667, 0.1852], ["N", 0.8333, 0.1667, 0.1852], ["Ga", 0.0, 0.5, 0.2282], ["Ga", 0.1667, 0.8333, 0.2282], ["Ga", 0.0, 0.0, 0.2282], ["Ga", 0.1667, 0.3333, 0.2282], ["Ga", 0.3333, 0.6667, 0.2282], ["Ga", 0.3333, 0.1667, 0.2282], ["Ga", 0.5, 0.5, 0.2282], ["Ga", 0.6667, 0.8333, 0.2282], ["Ga", 0.5, 0.0, 0.2282], ["Ga", 0.6667, 0.3333, 0.2282], ["Ga", 0.8333, 0.6667, 0.2282], ["Ga", 0.8333, 0.1667, 0.2282], ["N", 0.1667, 0.6667, 0.2422], ["N", 0.3333, 1.0, 0.2422], ["N", 0.1667, 0.1667, 0.2422], ["N", 0.3333, 0.5, 0.2422], ["N", 0.5, 0.8333, 0.2422], ["N", 0.5, 0.3333, 0.2422], ["N", 0.6667, 0.6667, 0.2422], ["N", 0.8333, 1.0, 0.2422], ["N", 0.6667, 0.1667, 0.2422], ["N", 0.8333, 0.5, 0.2422], ["N", 0.0, 0.8333, 0.2422], ["N", 1.0, 0.3333, 0.2422], ["H", 0.3333, 1.0, 0.2646], ["H", 0.1667, 0.1667, 0.2646], ["H", 0.3333, 0.5, 0.2646], ["H", 0.5, 0.8333, 0.2646], ["H", 0.6667, 0.6667, 0.2646], ["H", 0.6667, 0.1667, 0.2646], ["H", 0.8333, 0.5, 0.2646], ["H", 0.0, 0.8333, 0.2646], ["H", 1.0, 0.3333, 0.2646], ["O", 0.0016, 0.1507, 0.7828], ["Tm", 0.6675, 0.0559, 0.6745], ["Tm", 0.2436, 0.4443, 0.8711], ["Tm", 0.5828, 0.3312, 0.8817], ["Tm", 0.1552, 0.9927, 0.6809], ["O", 0.8673, 0.1658, 0.6919], ["O", 0.8031, 0.9006, 0.7316], ["O", 0.6553, 0.0319, 0.9123], ["Tm", 0.4956, 0.2638, 0.6801], ["O", 0.8555, 0.6642, 0.716], ["O", 0.0725, 0.0353, 0.7215], ["Tm", 0.2087, 0.6955, 0.7537], ["O", 0.1771, 0.5285, 0.9095], ["O", 0.1089, 0.5332, 0.8585], ["Tm", 0.9323, 0.123, 0.7327], ["Al", 0.581, 0.7222, 0.8648], ["Tm", 0.869, 0.9905, 0.8693], ["N", 0.5856, 0.1696, 0.6499], ["O", 0.066, 0.5403, 0.7183], ["Tm", 0.9893, 0.825, 0.9272], ["O", 0.8386, 0.709, 0.654], ["O", 0.8226, 0.6565, 0.9582], ["O", 0.0249, 0.5018, 0.9612], ["O", 0.678, 0.3073, 0.9605], ["N", 0.8754, 0.3761, 0.8164], ["Tm", 0.0389, 0.3686, 0.6864], ["O", 0.2448, 0.7691, 0.8054], ["O", 0.3289, 0.6661, 0.9609], ["O", 0.3674, 0.8466, 0.9016], ["O", 0.6617, 0.8157, 0.96], ["N", 0.6395, 0.8992, 0.8477], ["Tm", 0.8369, 0.1939, 0.7899], ["O", 0.8852, 0.8032, 0.7919], ["Tm", 0.8281, 0.5911, 0.8018], ["O", 0.2203, 0.2647, 0.8976], ["N", 0.2262, 0.5257, 0.7768], ["O", 0.4045, 0.8889, 0.7567], ["O", 0.3061, 0.0172, 0.8338], ["Tm", 0.3272, 0.9892, 0.9335], ["Tm", 0.1827, 0.6891, 0.6803], ["Tm", 0.8512, 0.4874, 0.9392], ["O", 0.4354, 0.5824, 0.8466], ["Tm", 0.416, 0.5642, 0.6785], ["Al", 0.3978, 0.1851, 0.8167], ["Al", 0.2565, 0.4655, 0.7417], ["N", 0.984, 0.5081, 0.661], ["N", 0.4055, 0.1457, 0.7238], ["O", 0.8361, 0.1704, 0.9573], ["Tm", 0.5721, 0.8293, 0.7411], ["O", 0.9456, 0.209, 0.8804], ["N", 0.1426, 0.8373, 0.9563], ["Tm", 0.3545, 0.3327, 0.9367], ["Tm", 0.8903, 0.3561, 0.8685], ["O", 0.2037, 0.3873, 0.66], ["O", 0.3308, 0.1584, 0.959], ["Tm", 0.2506, 0.1717, 0.7487], ["N", 0.5496, 0.471, 0.6613], ["N", 0.9181, 0.6248, 0.8998], ["O", 0.724, 0.4758, 0.845], ["O", 0.5922, 0.6835, 0.7078], ["Tm", 0.1511, 0.7001, 0.8888], ["Tm", 0.6411, 0.6386, 0.9349], ["Al", 0.8465, 0.6413, 0.8647], ["Tm", 0.6049, 0.2418, 0.7507], ["N", 0.1702, 0.3422, 0.9565], ["O", 0.4333, 0.1309, 0.8965], ["O", 0.9382, 0.9836, 0.9127], ["O", 0.1697, 0.8415, 0.6551], ["O", 0.2138, 0.8422, 0.7142], ["N", 0.6933, 0.4516, 0.7688], ["Tm", 0.6027, 0.5568, 0.7433], ["Tm", 0.801, 0.5294, 0.6748], ["O", 0.1662, 0.968, 0.7702], ["O", 0.0044, 0.6446, 0.7729], ["O", 0.3841, 0.4109, 0.7488], ["O", 0.1289, 0.3103, 0.7249], ["O", 0.6652, 0.212, 0.8555], ["Tm", 0.5421, 0.0064, 0.8752], ["Tm", 0.1013, 0.5406, 0.8125], ["O", 0.4882, 0.5064, 0.9634], ["O", 0.8216, 0.2671, 0.7494], ["O", 0.7601, 0.7422, 0.8624], ["O", 0.5355, 0.9707, 0.7094], ["Al", 0.6876, 0.1677, 0.9392], ["N", 0.5438, 0.1793, 0.7987], ["Tm", 0.97, 0.8435, 0.7474], ["O", 0.2865, 0.2335, 0.7972], ["Al", 0.6877, 0.3089, 0.8226], ["O", 0.9852, 0.6977, 0.839], ["O", 0.1697, 0.3571, 0.8283], ["O", 0.4248, 0.2848, 0.8487], ["Al", 0.3853, 0.9709, 0.7242], ["O", 0.5167, 0.017, 0.9586], ["Tm", 0.1212, 0.8711, 0.8114], ["Tm", 0.2441, 0.1044, 0.8726], ["Tm", 0.8768, 0.4889, 0.7391], ["O", 0.1587, 0.9129, 0.8966], ["O", 0.5487, 0.7119, 0.9029], ["Tm", 0.9992, 0.1922, 0.9257], ["O", 0.3281, 0.6169, 0.7184], ["N", 0.669, 0.983, 0.7811], ["O", 0.673, 0.8803, 0.6565], ["O", 0.986, 0.9893, 0.6594], ["Al", 0.1184, 0.1924, 0.8128], ["Tm", 0.505, 0.829, 0.9347], ["Tm", 0.7912, 0.8226, 0.6841], ["O", 0.6926, 0.3704, 0.7084], ["Al", 0.182, 0.5122, 0.9473], ["O", 0.3519, 0.6921, 0.6567], ["Tm", 0.3812, 0.4931, 0.8003], ["Tm", 0.4695, 0.9461, 0.8008], ["N", 0.5669, 0.6715, 0.7777], ["Tm", 0.7141, 0.8413, 0.8034], ["O", 0.0575, 0.0554, 0.8401], ["O", 0.5496, 0.4481, 0.9117], ["O", 0.7653, 0.313, 0.9094], ["O", 0.3051, 0.156, 0.6569]]}, "structure_after_r2scan": {"lattice_angstrom": [[9.567, 5.524, 0.0], [-9.567, 5.524, 0.0], [0.0, 0.0, 45.53]], "sites_fractional": [["Ga", 0.9979, 0.4969, 0.6188], ["Ga", 0.17, 0.8321, 0.614], ["Ga", 0.9975, 0.9935, 0.6187], ["Ga", 0.1765, 0.3372, 0.6189], ["Ga", 0.3407, 0.6686, 0.6153], ["Ga", 0.3278, 0.1628, 0.6163], ["Ga", 0.5156, 0.4919, 0.6204], ["Ga", 0.6646, 0.8339, 0.6165], ["Ga", 0.5082, 0.0203, 0.6156], ["Ga", 0.6594, 0.3122, 0.6174], ["Ga", 0.8374, 0.6657, 0.6177], ["Ga", 0.8408, 0.1683, 0.6065], ["N", 0.1681, 0.662, 0.6022], ["N", 0.3355, 0.0018, 0.6013], ["N", 0.1616, 0.1645, 0.6033], ["N", 0.3455, 0.5006, 0.6036], ["N", 0.503, 0.8437, 0.6029], ["N", 0.4997, 0.3239, 0.6021], ["N", 0.6702, 0.6683, 0.6036], ["N", 0.8352, 0.997, 0.6021], ["N", 0.6765, 0.1668, 0.5973], ["N", 0.8267, 0.4914, 0.604], ["N", 0.0014, 0.8311, 0.6019], ["N", 0.009, 0.3362, 0.6025], ["Ga", 0.1668, 0.6658, 0.5595], ["Ga", 0.3337, 0.0008, 0.5589], ["Ga", 0.1657, 0.1665, 0.5602], ["Ga", 0.3359, 0.4996, 0.5605], ["Ga", 0.5004, 0.8354, 0.5597], ["Ga", 0.4999, 0.3326, 0.5597], ["Ga", 0.6665, 0.6656, 0.5604], ["Ga", 0.8338, 0.9971, 0.5585], ["Ga", 0.6661, 0.1672, 0.5563], ["Ga", 0.8317, 0.4984, 0.5605], ["Ga", 0.9995, 0.8328, 0.5595], ["Ga", 0.0043, 0.337, 0.5589], ["N", 0.0, 0.5, 0.5451], ["N", 0.1667, 0.8333, 0.5451], ["N", 0.0, 0.0, 0.5451], ["N", 0.1667, 0.3333, 0.5451], ["N", 0.3333, 0.6667, 0.5451], ["N", 0.3333, 0.1667, 0.5451], ["N", 0.5, 0.5, 0.5451], ["N", 0.6667, 0.8333, 0.5451], ["N", 0.5, 0.0, 0.5451], ["N", 0.6667, 0.3333, 0.5451], ["N", 0.8333, 0.6667, 0.5451], ["N", 0.8333, 0.1667, 0.5451], ["Ga", 0.0, 0.5, 0.5022], ["Ga", 0.1667, 0.8333, 0.5022], ["Ga", 0.0, 0.0, 0.5022], ["Ga", 0.1667, 0.3333, 0.5022], ["Ga", 0.3333, 0.6667, 0.5022], ["Ga", 0.3333, 0.1667, 0.5022], ["Ga", 0.5, 0.5, 0.5022], ["Ga", 0.6667, 0.8333, 0.5022], ["Ga", 0.5, 0.0, 0.5022], ["Ga", 0.6667, 0.3333, 0.5022], ["Ga", 0.8333, 0.6667, 0.5022], ["Ga", 0.8333, 0.1667, 0.5022], ["N", 0.1667, 0.6667, 0.4881], ["N", 0.3333, 1.0, 0.4881], ["N", 0.1667, 0.1667, 0.4881], ["N", 0.3333, 0.5, 0.4881], ["N", 0.5, 0.8333, 0.4881], ["N", 0.5, 0.3333, 0.4881], ["N", 0.6667, 0.6667, 0.4881], ["N", 0.8333, 1.0, 0.4881], ["N", 0.6667, 0.1667, 0.4881], ["N", 0.8333, 0.5, 0.4881], ["N", 0.0, 0.8333, 0.4881], ["N", 1.0, 0.3333, 0.4881], ["Ga", 0.1667, 0.6667, 0.4451], ["Ga", 0.3333, 1.0, 0.4451], ["Ga", 0.1667, 0.1667, 0.4451], ["Ga", 0.3333, 0.5, 0.4451], ["Ga", 0.5, 0.8333, 0.4451], ["Ga", 0.5, 0.3333, 0.4451], ["Ga", 0.6667, 0.6667, 0.4451], ["Ga", 0.8333, 1.0, 0.4451], ["Ga", 0.6667, 0.1667, 0.4451], ["Ga", 0.8333, 0.5, 0.4451], ["Ga", 0.0, 0.8333, 0.4451], ["Ga", 1.0, 0.3333, 0.4451], ["N", 0.0, 0.5, 0.4311], ["N", 0.1667, 0.8333, 0.4311], ["N", 0.0, 0.0, 0.4311], ["N", 0.1667, 0.3333, 0.4311], ["N", 0.3333, 0.6667, 0.4311], ["N", 0.3333, 0.1667, 0.4311], ["N", 0.5, 0.5, 0.4311], ["N", 0.6667, 0.8333, 0.4311], ["N", 0.5, 0.0, 0.4311], ["N", 0.6667, 0.3333, 0.4311], ["N", 0.8333, 0.6667, 0.4311], ["N", 0.8333, 0.1667, 0.4311], ["Ga", 0.0, 0.5, 0.3881], ["Ga", 0.1667, 0.8333, 0.3881], ["Ga", 0.0, 0.0, 0.3881], ["Ga", 0.1667, 0.3333, 0.3881], ["Ga", 0.3333, 0.6667, 0.3881], ["Ga", 0.3333, 0.1667, 0.3881], ["Ga", 0.5, 0.5, 0.3881], ["Ga", 0.6667, 0.8333, 0.3881], ["Ga", 0.5, 0.0, 0.3881], ["Ga", 0.6667, 0.3333, 0.3881], ["Ga", 0.8333, 0.6667, 0.3881], ["Ga", 0.8333, 0.1667, 0.3881], ["N", 0.1667, 0.6667, 0.374], ["N", 0.3333, 1.0, 0.374], ["N", 0.1667, 0.1667, 0.374], ["N", 0.3333, 0.5, 0.374], ["N", 0.5, 0.8333, 0.374], ["N", 0.5, 0.3333, 0.374], ["N", 0.6667, 0.6667, 0.374], ["N", 0.8333, 1.0, 0.374], ["N", 0.6667, 0.1667, 0.374], ["N", 0.8333, 0.5, 0.374], ["N", 0.0, 0.8333, 0.374], ["N", 1.0, 0.3333, 0.374], ["H", 0.3333, 1.0, 0.3516], ["H", 0.1667, 0.1667, 0.3516], ["H", 0.3333, 0.5, 0.3516], ["H", 0.5, 0.8333, 0.3516], ["H", 0.6667, 0.6667, 0.3516], ["H", 0.6667, 0.1667, 0.3516], ["H", 0.8333, 0.5, 0.3516], ["H", 0.0, 0.8333, 0.3516], ["H", 1.0, 0.3333, 0.3516], ["Ga", 0.0012, 0.5029, 0.0018], ["Ga", 0.161, 0.834, 0.9972], ["Ga", 0.0009, 0.0005, 0.007], ["Ga", 0.1649, 0.3385, 0.9969], ["Ga", 0.3327, 0.6706, 0.0008], ["Ga", 0.3321, 0.1665, 0.9993], ["Ga", 0.4954, 0.5014, 0.002], ["Ga", 0.6632, 0.8321, 0.9987], ["Ga", 0.4991, 0.0055, 0.9993], ["Ga", 0.6616, 0.3301, 0.0003], ["Ga", 0.827, 0.6666, 0.0009], ["Ga", 0.832, 0.1724, 0.9974], ["N", 0.1661, 0.6719, 0.0145], ["N", 0.3313, 0.0006, 0.0136], ["N", 0.1666, 0.1711, 0.0134], ["N", 0.3286, 0.5018, 0.0148], ["N", 0.5003, 0.8386, 0.0134], ["N", 0.4975, 0.3334, 0.0143], ["N", 0.6635, 0.6687, 0.015], ["N", 0.8321, 0.0032, 0.0122], ["N", 0.6666, 0.1663, 0.0142], ["N", 0.8306, 0.5003, 0.0137], ["N", 0.9939, 0.8309, 0.0154], ["N", 0.9973, 0.3326, 0.0138], ["Ga", 0.1671, 0.668, 0.0569], ["Ga", 0.3331, 0.9997, 0.0563], ["Ga", 0.1689, 0.1698, 0.0572], ["Ga", 0.3321, 0.5002, 0.057], ["Ga", 0.4997, 0.8342, 0.0565], ["Ga", 0.4999, 0.3332, 0.0569], ["Ga", 0.6663, 0.6671, 0.0573], ["Ga", 0.8312, 0.0006, 0.0568], ["Ga", 0.6667, 0.1663, 0.0568], ["Ga", 0.8329, 0.4997, 0.0568], ["Ga", 0.9998, 0.8314, 0.0579], ["Ga", 0.9999, 0.3327, 0.0565], ["N", 0.0, 0.5, 0.0711], ["N", 0.1667, 0.8333, 0.0711], ["N", 0.0, 0.0, 0.0711], ["N", 0.1667, 0.3333, 0.0711], ["N", 0.3333, 0.6667, 0.0711], ["N", 0.3333, 0.1667, 0.0711], ["N", 0.5, 0.5, 0.0711], ["N", 0.6667, 0.8333, 0.0711], ["N", 0.5, 0.0, 0.0711], ["N", 0.6667, 0.3333, 0.0711], ["N", 0.8333, 0.6667, 0.0711], ["N", 0.8333, 0.1667, 0.0711], ["Ga", 0.0, 0.5, 0.1141], ["Ga", 0.1667, 0.8333, 0.1141], ["Ga", 0.0, 0.0, 0.1141], ["Ga", 0.1667, 0.3333, 0.1141], ["Ga", 0.3333, 0.6667, 0.1141], ["Ga", 0.3333, 0.1667, 0.1141], ["Ga", 0.5, 0.5, 0.1141], ["Ga", 0.6667, 0.8333, 0.1141], ["Ga", 0.5, 0.0, 0.1141], ["Ga", 0.6667, 0.3333, 0.1141], ["Ga", 0.8333, 0.6667, 0.1141], ["Ga", 0.8333, 0.1667, 0.1141], ["N", 0.1667, 0.6667, 0.1281], ["N", 0.3333, 1.0, 0.1281], ["N", 0.1667, 0.1667, 0.1281], ["N", 0.3333, 0.5, 0.1281], ["N", 0.5, 0.8333, 0.1281], ["N", 0.5, 0.3333, 0.1281], ["N", 0.6667, 0.6667, 0.1281], ["N", 0.8333, 1.0, 0.1281], ["N", 0.6667, 0.1667, 0.1281], ["N", 0.8333, 0.5, 0.1281], ["N", 0.0, 0.8333, 0.1281], ["N", 1.0, 0.3333, 0.1281], ["Ga", 0.1667, 0.6667, 0.1711], ["Ga", 0.3333, 1.0, 0.1711], ["Ga", 0.1667, 0.1667, 0.1711], ["Ga", 0.3333, 0.5, 0.1711], ["Ga", 0.5, 0.8333, 0.1711], ["Ga", 0.5, 0.3333, 0.1711], ["Ga", 0.6667, 0.6667, 0.1711], ["Ga", 0.8333, 1.0, 0.1711], ["Ga", 0.6667, 0.1667, 0.1711], ["Ga", 0.8333, 0.5, 0.1711], ["Ga", 0.0, 0.8333, 0.1711], ["Ga", 1.0, 0.3333, 0.1711], ["N", 0.0, 0.5, 0.1852], ["N", 0.1667, 0.8333, 0.1852], ["N", 0.0, 0.0, 0.1852], ["N", 0.1667, 0.3333, 0.1852], ["N", 0.3333, 0.6667, 0.1852], ["N", 0.3333, 0.1667, 0.1852], ["N", 0.5, 0.5, 0.1852], ["N", 0.6667, 0.8333, 0.1852], ["N", 0.5, 0.0, 0.1852], ["N", 0.6667, 0.3333, 0.1852], ["N", 0.8333, 0.6667, 0.1852], ["N", 0.8333, 0.1667, 0.1852], ["Ga", 0.0, 0.5, 0.2282], ["Ga", 0.1667, 0.8333, 0.2282], ["Ga", 0.0, 0.0, 0.2282], ["Ga", 0.1667, 0.3333, 0.2282], ["Ga", 0.3333, 0.6667, 0.2282], ["Ga", 0.3333, 0.1667, 0.2282], ["Ga", 0.5, 0.5, 0.2282], ["Ga", 0.6667, 0.8333, 0.2282], ["Ga", 0.5, 0.0, 0.2282], ["Ga", 0.6667, 0.3333, 0.2282], ["Ga", 0.8333, 0.6667, 0.2282], ["Ga", 0.8333, 0.1667, 0.2282], ["N", 0.1667, 0.6667, 0.2422], ["N", 0.3333, 1.0, 0.2422], ["N", 0.1667, 0.1667, 0.2422], ["N", 0.3333, 0.5, 0.2422], ["N", 0.5, 0.8333, 0.2422], ["N", 0.5, 0.3333, 0.2422], ["N", 0.6667, 0.6667, 0.2422], ["N", 0.8333, 1.0, 0.2422], ["N", 0.6667, 0.1667, 0.2422], ["N", 0.8333, 0.5, 0.2422], ["N", 0.0, 0.8333, 0.2422], ["N", 1.0, 0.3333, 0.2422], ["H", 0.3333, 1.0, 0.2646], ["H", 0.1667, 0.1667, 0.2646], ["H", 0.3333, 0.5, 0.2646], ["H", 0.5, 0.8333, 0.2646], ["H", 0.6667, 0.6667, 0.2646], ["H", 0.6667, 0.1667, 0.2646], ["H", 0.8333, 0.5, 0.2646], ["H", 0.0, 0.8333, 0.2646], ["H", 1.0, 0.3333, 0.2646], ["O", 0.9709, 0.1252, 0.7833], ["Tm", 0.6611, 0.0375, 0.6754], ["Tm", 0.2048, 0.4421, 0.8716], ["Tm", 0.5503, 0.3462, 0.8747], ["Tm", 0.1494, 0.9778, 0.6804], ["O", 0.8573, 0.1631, 0.6928], ["O", 0.7822, 0.8832, 0.7279], ["O", 0.6393, 0.0448, 0.9086], ["Tm", 0.4925, 0.2556, 0.6802], ["O", 0.8218, 0.6486, 0.7206], ["O", 0.0544, 0.0141, 0.7204], ["Tm", 0.1794, 0.6629, 0.7497], ["O", 0.1556, 0.5394, 0.9089], ["O", 0.0708, 0.5262, 0.8572], ["Tm", 0.906, 0.1023, 0.7342], ["Al", 0.5542, 0.7329, 0.8635], ["Tm", 0.8264, 0.0043, 0.8721], ["N", 0.5867, 0.1613, 0.6505], ["O", 0.9989, 0.516, 0.7176], ["Tm", 0.9716, 0.8401, 0.9311], ["O", 0.8478, 0.6735, 0.6583], ["O", 0.8109, 0.6589, 0.96], ["O", 0.0172, 0.5107, 0.9611], ["O", 0.6703, 0.3153, 0.9604], ["N", 0.8498, 0.3556, 0.8119], ["Tm", 0.0423, 0.3576, 0.6888], ["O", 0.234, 0.7481, 0.8111], ["O", 0.3245, 0.6751, 0.9599], ["O", 0.3469, 0.8545, 0.9004], ["O", 0.6508, 0.8181, 0.9587], ["N", 0.6006, 0.906, 0.8456], ["Tm", 0.7973, 0.1397, 0.7962], ["O", 0.8897, 0.7954, 0.7929], ["Tm", 0.8067, 0.5792, 0.8055], ["O", 0.1967, 0.2706, 0.8969], ["N", 0.237, 0.5204, 0.7748], ["O", 0.3794, 0.849, 0.7556], ["O", 0.2616, 0.0217, 0.8361], ["Tm", 0.3138, 0.9987, 0.9325], ["Tm", 0.1831, 0.6732, 0.6767], ["Tm", 0.8413, 0.494, 0.9386], ["O", 0.4074, 0.5826, 0.8483], ["Tm", 0.3981, 0.532, 0.6792], ["Al", 0.3685, 0.1657, 0.8136], ["Al", 0.2501, 0.4395, 0.7414], ["N", 0.9926, 0.4907, 0.6595], ["N", 0.3816, 0.1105, 0.7205], ["O", 0.8233, 0.178, 0.956], ["Tm", 0.5607, 0.8048, 0.7421], ["O", 0.9259, 0.2282, 0.8799], ["N", 0.1341, 0.8569, 0.9584], ["Tm", 0.3452, 0.3368, 0.9347], ["Tm", 0.8507, 0.3626, 0.8646], ["O", 0.1931, 0.3625, 0.6593], ["O", 0.3304, 0.1705, 0.959], ["Tm", 0.2319, 0.1484, 0.7462], ["N", 0.5424, 0.4657, 0.6611], ["N", 0.8934, 0.6495, 0.9029], ["O", 0.7356, 0.5003, 0.8499], ["O", 0.5607, 0.6518, 0.7111], ["Tm", 0.1218, 0.7099, 0.8855], ["Tm", 0.6341, 0.6416, 0.933], ["Al", 0.8336, 0.668, 0.8668], ["Tm", 0.5718, 0.1834, 0.749], ["N", 0.1658, 0.355, 0.9556], ["O", 0.3968, 0.1475, 0.8938], ["O", 0.9307, 0.0025, 0.9115], ["O", 0.1822, 0.8374, 0.654], ["O", 0.1964, 0.8091, 0.7123], ["N", 0.6646, 0.3988, 0.7773], ["Tm", 0.6003, 0.5184, 0.743], ["Tm", 0.8348, 0.515, 0.6858], ["O", 0.1553, 0.9418, 0.7671], ["O", 0.9942, 0.6157, 0.7781], ["O", 0.3771, 0.3847, 0.738], ["O", 0.107, 0.2823, 0.729], ["O", 0.6293, 0.2211, 0.8501], ["Tm", 0.5098, 0.0204, 0.8731], ["Tm", 0.0921, 0.5167, 0.8109], ["O", 0.4879, 0.5032, 0.9623], ["O", 0.7869, 0.207, 0.7531], ["O", 0.7358, 0.7561, 0.8572], ["O", 0.5302, 0.9584, 0.7118], ["Al", 0.6758, 0.1784, 0.9374], ["N", 0.498, 0.1232, 0.7965], ["Tm", 0.9494, 0.8294, 0.7472], ["O", 0.2511, 0.2101, 0.7943], ["Al", 0.6519, 0.2863, 0.8116], ["O", 0.9843, 0.7246, 0.8449], ["O", 0.1544, 0.3527, 0.8273], ["O", 0.4329, 0.3194, 0.8353], ["Al", 0.3635, 0.937, 0.7234], ["O", 0.509, 0.0251, 0.9574], ["Tm", 0.1129, 0.8499, 0.8094], ["Tm", 0.1869, 0.0891, 0.8737], ["Tm", 0.8552, 0.4251, 0.7527], ["O", 0.1359, 0.9168, 0.8992], ["O", 0.5576, 0.739, 0.9017], ["Tm", 0.9903, 0.2118, 0.9244], ["O", 0.2567, 0.5565, 0.7122], ["N", 0.6469, 0.9337, 0.781], ["O", 0.6664, 0.8609, 0.657], ["O", 0.9738, 0.962, 0.6585], ["Al", 0.0922, 0.1826, 0.8123], ["Tm", 0.4975, 0.8411, 0.9329], ["Tm", 0.7615, 0.774, 0.6848], ["O", 0.6732, 0.3551, 0.7162], ["Al", 0.1738, 0.5244, 0.9465], ["O", 0.3554, 0.6752, 0.6557], ["Tm", 0.382, 0.469, 0.8062], ["Tm", 0.4511, 0.8994, 0.8019], ["N", 0.5798, 0.6276, 0.7824], ["Tm", 0.7114, 0.8127, 0.8067], ["O", 0.0092, 0.0629, 0.8422], ["O", 0.5189, 0.4646, 0.9058], ["O", 0.7413, 0.3215, 0.9076], ["O", 0.3026, 0.1458, 0.6566]]}, "definitions": "The barrier for holes is the channel's valence edge less the insulator's, and that for electrons is the insulator's conduction edge less the channel's. By our own rule, the glass's valence edge passes over one filled level for every 20 anions, which in oxides usually puts it 0.2 to 0.7 eV under the highest, and with nitrogen can put it further. Its conduction edge passes over up to as many empty levels that are spread over fewer than ten atoms.", "run_times": ["r²SCAN and HSE06 on the channel's crystal in our DFT code (4 atoms): 11 s on 16 vCPUs (Intel Xeon).", "melt, quench and vibrations of the glass with PET-MAD, 6 runs (104 atoms): 1,090 to 2,278 s each on 4 vCPUs (AMD EPYC, Intel Xeon).", "r²SCAN relaxation of the glass in our DFT code, 6 runs (104 atoms): 208 to 635 s each on 16 vCPUs (Intel Xeon).", "levels of the glass in our DFT code, once with HSE06 and twice with dielectric-dependent PBE0, 6 runs (104 atoms): 321 to 782 s each on 16 vCPUs (Intel Xeon).", "melt and quench of the insulator on the channel with PET-MAD, 10 runs (285 atoms): 879 to 3,126 s each on 16 vCPUs (AMD EPYC, Intel Xeon).", "r²SCAN relaxation of the stack in our DFT code, 10 runs (375 atoms): 431 to 1,145 s each on 16 vCPUs (Intel Xeon)."]}